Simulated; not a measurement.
{"formula": "CaPd4Ga2Al", "space_group": "R-3m", "property": "electric field gradients and quadrupole couplings", "method": {"name": "r²SCAN", "program": "our DFT code", "known_error": "In our tests on 74 crystals, 83 quadrupole couplings of various elements lay typically 10% from the measured ones, and within 25% four times in five, though small ones can be far off."}, "notes": ["The gradients are for atoms at rest. Vzz is the tensor's principal value of largest size. A coupling is the size of eQVzz/h, for the isotope's tabulated quadrupole moment Q (Stone, IAEA, INDC(NDS)-0833, 2021). A site's number counts its element's sites in the structure's order."], "caution": "Some of these results are doubtful; see the notes after them.", "values": {"sites": {"Ca": {"Vzz_1e21_V_per_m2": -1.33, "asymmetry": 0.0, "isotope": "43Ca", "quadrupole_coupling_size_MHz": 1.31, "highest_NQR_line_MHz": 0.281}, "Pd1": {"Vzz_1e21_V_per_m2": 1.22, "asymmetry": 0.0, "isotope": "105Pd", "quadrupole_coupling_size_MHz": 19.5, "highest_NQR_line_MHz": 5.84}, "Pd2": {"Vzz_1e21_V_per_m2": 6.6, "asymmetry": 0.0, "isotope": "105Pd", "quadrupole_coupling_size_MHz": 105, "highest_NQR_line_MHz": 31.6}, "Ga": {"Vzz_1e21_V_per_m2": 6.92, "asymmetry": 0.0, "isotope": "69Ga", "quadrupole_coupling_size_MHz": 28.6, "highest_NQR_line_MHz": 14.3}, "Al": {"Vzz_1e21_V_per_m2": -0.76, "asymmetry": 0.0, "Vzz_axis": "along c (towards a neighbouring Pd)", "isotope": "27Al", "quadrupole_coupling_size_MHz": 2.7, "highest_NQR_line_MHz": 0.811}}}, "structure": {"cell": {"a": 4.314, "c": 25.177}, "sites": [["Ca", "3a", 0, 0, 0], ["Pd", "6c", 0, 0, 0.1339], ["Pd", "6c", 0, 0, 0.4041], ["Ga", "6c", 0, 0, 0.2438], ["Al", "3b", 0, 0, 0.5]], "relaxed_in": "r²SCAN", "starting_structure": "a calculated one from the Alexandria database"}, "ground_state": {"method": "r²SCAN", "program": "our DFT code", "energy_above_hull_meV_per_atom": 102, "magnetic_order": "none"}, "notes_on_the_results": {"notes": ["By Löwdin's projections, Al's p orbital along the axis of Vzz holds 0.68 electrons, and the two across it 0.73 each on average. These counts move charge from anions to cations, so they compare only between sites with like neighbours, and to about 0.03 electron. In our tests an imbalance of under 0.2 electron followed the gradient poorly.", "The gradient at Pd1 and Pd2 is what is left of large parts that cancel. In our repeats of gradients over 0.3 × 10²¹ V/m² that passed our other checks, our DFT code's and VASP's sizes differed by over a quarter at 3 of 36 sites of Pd and 12 of 55 of Pt.", "At Ca, Pd1, Pd2 and Ga, a coarser mesh of k-points may change the gradient by up to a quarter, or by 0.04 × 10²¹ V/m² where it is small."]}, "run_times": {"this_property": ["Our DFT code, r²SCAN single point with electric field gradients (8 atoms, 3,200 k-points): 15 s on 16 vCPUs (AMD EPYC).", "Our DFT code, r²SCAN single point with electric field gradients (8 atoms, 1,350 k-points): 28 s on 4 vCPUs (Intel Xeon).", "Our DFT code, r²SCAN single point (8 atoms, 722 k-points): 23 s on 4 vCPUs (Intel Xeon).", "Together these used 7.4 vCPU-minutes."]}}